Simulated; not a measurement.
{"formula": "PON", "space_group": "Cc", "property": "electric field gradients and quadrupole couplings", "method": {"name": "r²SCAN", "program": "dft", "known_error": "In our tests on 74 crystals, 83 quadrupole couplings of various elements lay typically 10% from the measured ones, and within 25% four times in five, though small ones can be far off."}, "notes": ["The gradients are for atoms at rest. Vzz is the tensor's principal value of largest size. A coupling is the size of eQVzz/h, for the isotope's tabulated quadrupole moment Q (Stone, IAEA, INDC(NDS)-0833, 2021). A site's number counts its element's sites in the structure's order.", "The remaining notes are on the crystal's structure and ground state.", "The gap in r²SCAN is typically 20 to 30% too narrow, by our tests."], "structure": {"cell": {"a": 13.278, "b": 4.577, "c": 8.501, "beta": 128.21}, "sites": [["P", "4a", 0, 0.0383, 0], ["P", "4a", 0.1534, 0.2452, 0.8915], ["P", "4a", 0.3338, 0.2584, 0.6111], ["O", "4a", 0.2167, 0.4373, 0.4308], ["O", "4a", 0.2819, 0.0626, 0.0658], ["O", "4a", 0.4344, 0.2528, 0.5719], ["N", "4a", 0.0579, 0.2682, 0.9378], ["N", "4a", 0.1079, 0.1516, 0.6826], ["N", "4a", 0.3826, 0.3541, 0.8199]], "relaxed_in": "r²SCAN", "starting_structure": "a calculated one from the Alexandria database"}, "values": {"sites": {"P1": {"Vzz_1e21_V_per_m2": 8.25, "asymmetry": 0.17}, "P2": {"Vzz_1e21_V_per_m2": -8.75, "asymmetry": 0.65}, "P3": {"Vzz_1e21_V_per_m2": -6.54, "asymmetry": 0.17}, "O1": {"Vzz_1e21_V_per_m2": 14.4, "asymmetry": 0.35, "isotope": "17O", "quadrupole_coupling_size_MHz": 8.93, "highest_NQR_line_MHz": 2.62}, "O2": {"Vzz_1e21_V_per_m2": 14.8, "asymmetry": 0.34, "isotope": "17O", "quadrupole_coupling_size_MHz": 9.15, "highest_NQR_line_MHz": 2.69}, "O3": {"Vzz_1e21_V_per_m2": 14.6, "asymmetry": 0.31, "isotope": "17O", "quadrupole_coupling_size_MHz": 9.02, "highest_NQR_line_MHz": 2.66}, "N1": {"Vzz_1e21_V_per_m2": 6.17, "asymmetry": 0.64, "Vzz_axis": "at 20° to its shortest bond (to P)", "isotope": "14N", "quadrupole_coupling_size_MHz": 3.05, "highest_NQR_line_MHz": 2.77}, "N2": {"Vzz_1e21_V_per_m2": 6.43, "asymmetry": 0.32, "Vzz_axis": "at 21° to its shortest bond (to P)", "isotope": "14N", "quadrupole_coupling_size_MHz": 3.18, "highest_NQR_line_MHz": 2.64}, "N3": {"Vzz_1e21_V_per_m2": 6.55, "asymmetry": 0.22, "Vzz_axis": "at 19° to its shortest bond (to P)", "isotope": "14N", "quadrupole_coupling_size_MHz": 3.24, "highest_NQR_line_MHz": 2.61}}}, "ground_state": {"method": "r²SCAN", "program": "dft", "energy_above_hull_meV_per_atom": 55, "magnetic_order": "none"}, "notes_on_the_results": {"notes": ["By Löwdin's projections, N1's p orbital along the axis of Vzz holds 1.31 electrons, and the two across it 1.63 each on average; N2's p orbital along the axis of Vzz holds 1.31 electrons, and the two across it 1.64 each on average; N3's p orbital along the axis of Vzz holds 1.31 electrons, and the two across it 1.64 each on average. These counts move charge from anions to cations, so they compare only between sites with like neighbours, and to about 0.03 electron. In our tests such counts followed large changes of a gradient, but not always those of about 10%.", "The remaining notes are on the crystal's structure and ground state.", "The crystal lies 55 meV per atom above another structure of this formula, one from the Materials Project in space group I2_12_12_1."]}, "run_times": {"this_property": ["r²SCAN single point with electric field gradients (18 atoms, 192 k-points): 8 s on 16 vCPUs (AMD EPYC).", "r²SCAN single point (18 atoms, 192 k-points): 10 s on 16 vCPUs (AMD EPYC).", "Together these used 4.8 vCPU-minutes."]}}